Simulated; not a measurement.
{"formula": "La3Au3Bi4", "space_group": "I-43d", "property": "large polarons", "method": {"name": "r²SCAN+rVV10, by Fröhlich's model and Feynman's solution of it, from the band masses, the Born charges and the vibrations at Γ, with the response to a field in r²SCAN", "program": "dft", "known_error": "In our tests on six simple semiconductors and halides, the electrons' coupling lay within 20% of the value that follows from measurements in five (listed by Devreese, arXiv:cond-mat/0004497) and was half of it in CuCl (whose measured phonon we took from memory), and holes, edges of d or f bands and compounds of Pb, Bi or Po weren't tested."}, "notes": ["Spin–orbit coupling is left out. Where an edge is made of the levels of Au or Bi, other than s levels, it can change that carrier's mass severalfold, and the other values change with the mass.", "Masses are in electron masses, at the polar phonons' energy from each band edge, and α is the Fröhlich coupling. The model leaves out short-range forces, which can trap a carrier whatever its α.", "Here k is in the reciprocal vectors of the cell that is given.", "The remaining notes are on the crystal's structure and ground state.", "The ground state's band edges weren't searched for again with spin–orbit coupling, so its gap with that may be too wide. The ground state's two gaps alone don't show whether spin–orbit coupling has inverted the bands.", "Without spin–orbit coupling, the gap in r²SCAN+rVV10 of a compound of Pb, Bi or Po can be far wider than the real one, as it is in PbTe and Bi₂Te₃.", "With spin–orbit coupling a gap in r²SCAN+rVV10 is usually too narrow, unless the bands are inverted, so it needn't be nearer the real one than the gap without."], "caution": "Some of these results are doubtful; see the notes after them.", "structure": {"cell": {"a": 10.334}, "sites": [["La", "12a", 0.375, 0, 0.25], ["Au", "12b", 0.875, 0, 0.25], ["Bi", "16c", 0.0874, 0.0874, 0.0874]], "relaxed_in": "r²SCAN+rVV10", "starting_structure": "a calculated one from the Materials Project"}, "values": {"electron_frohlich_coupling": 0.081, "electron_polaron_binding_meV": 1.0, "electron_polaron_mass_m_e": 0.19, "hole_frohlich_coupling": 0.171, "hole_polaron_binding_meV": 2.2, "hole_polaron_mass_m_e": 1.1, "mean_longitudinal_polar_phonon_meV": 13}, "ground_state": {"method": "r²SCAN+rVV10", "program": "dft", "energy_above_hull_meV_per_atom": 0, "magnetic_order": "none"}, "notes_on_the_results": {"notes": ["ε∞ is 28.42 and ε₀ is 33.8, and 1/ε∞ − 1/ε₀, as a mean over directions, is 0.00560. The longitudinal polar modes that screen most lie between 6 and 17 meV.", "Electrons, at a point near k = (0.58, 0, 0): the conductivity mass is 0.19, and α uses ⟨√m⟩² = 0.19. Summed over the polar modes, α is 0.08, and with a mean phonon of 13 meV the length √(ħ/2mω) is 39.7 Å. The polaron is bound by 1.0 meV, and its mass is 0.19. Another valley at Γ, 0.10 eV further from the gap, is left out.", "Holes, at a point near k = (0.44, 0, 0): the conductivity mass is 1.1, and α uses ⟨√m⟩² = 0.85, over 2 bands. Summed over the polar modes, α is 0.17, and with a mean phonon of 13 meV the length √(ħ/2mω) is 18.9 Å. The polaron is bound by 2.2 meV, and its mass is 1.1. By direction and band, the masses run from about 0.19 to 2.1 or more, so one mass stands for them only roughly.", "With so narrow a calculated gap, ε∞ and a light band's mass can be far off, and the polarons' values with them.", "Spin–orbit coupling may invert the bands, and these values, which leave it out, could then be far off."]}, "run_times": {"this_property": ["r²SCAN+rVV10 finite-difference Γ-point phonons with their ground state (20 atoms, 5×5×5 k-mesh): 7.5 min on 16 vCPUs (AMD EPYC).", "r²SCAN DFPT permittivity and Born charges with their ground state (20 atoms, 5×5×5 k-mesh, further k-points of its own for the field's response): 3.4 min on 16 vCPUs (AMD EPYC).", "r²SCAN+rVV10 single point with band energies, 2 runs (20 atoms, 4×4×4 k-mesh, bands at 50 k-points): 45 to 56 s each on 16 vCPUs.", "r²SCAN+rVV10 single point with band energies, 4 runs (20 atoms, 4×4×4 k-mesh): from 29 s (bands at 1 k-point) to 38 s (bands at 2 k-points) on 4 vCPUs (AMD EPYC), summing to 2.2 min.", "Together these used 3.5 vCPU-hours."]}}